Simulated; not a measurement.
{"formula": "Ca4SeS3", "space_group": "P4/mmm", "property": "elastic stiffness", "method": {"name": "r²SCAN, from the stresses under strains of about 1% with the atoms relaxed, at 0 K", "program": "dft", "known_error": "In our tests of r²SCAN on semiconductors and insulators without moments, the bulk modulus was typically 6% from the measured one (167 crystals), and the shear modulus 4%, mostly too high (57)."}, "notes": ["The constants are the independent ones, in Voigt's notation, with x along a and y in the plane of a and b.", "The first three moduli are a polycrystal's, as Hill's means of Reuss's and Voigt's bounds, and they give the sound speeds and the Debye temperature. The hydrostatic bulk modulus is a single crystal's, in the limit of zero pressure. The minimum conductivity is Cahill's estimate of what vibrations alone would carry in the same solid fully disordered, at high temperature, and isn't the crystal's.", "An elastically stable crystal can still have unstable vibrations.", "The remaining notes are on the crystal's structure and ground state.", "The gap in r²SCAN is typically 20 to 30% too narrow, by our tests."], "structure": {"cell": {"a": 4.073, "c": 11.509}, "sites": [["Ca", "1a", 0, 0, 0], ["Ca", "1b", 0, 0, 0.5], ["Ca", "2h", 0.5, 0.5, 0.2552], ["Se", "1c", 0.5, 0.5, 0], ["S", "1d", 0.5, 0.5, 0.5], ["S", "2g", 0, 0, 0.2524]], "relaxed_in": "r²SCAN", "starting_structure": "a calculated one from the Open Quantum Materials Database"}, "values": {"bulk_modulus_GPa": 58.6, "shear_modulus_GPa": 41.2, "young_modulus_GPa": 100, "poisson_ratio": 0.22, "elastically_stable": true, "elastic_constants_GPa": {"C11": 111, "C12": 42.1, "C13": 22.7, "C33": 131, "C44": 34.3, "C66": 53.9}, "density_g_per_cm3": 2.92, "hydrostatic_bulk_modulus_GPa": 58.6, "bulk_modulus_bounds_GPa": [58.6, 58.6], "shear_modulus_bounds_GPa": [40.2, 42.2], "universal_anisotropy_index": 0.25, "bulk_over_shear_modulus": 1.42, "young_moduli_along_x_y_z_GPa": [93.3, 93.3, 124], "linear_compressibilities_along_x_y_z_per_TPa": [5.69, 5.69, 5.67], "longitudinal_sound_speed_km_per_s": 6.24, "transverse_sound_speed_km_per_s": 3.76, "mean_sound_speed_km_per_s": 4.15, "debye_temperature_K": 430, "minimum_lattice_thermal_conductivity_W_per_m_K": 0.92}, "ground_state": {"method": "r²SCAN", "program": "dft", "energy_above_hull_meV_per_atom": 10, "magnetic_order": "none"}, "run_times": {"this_property": ["r²SCAN relaxation in a fixed cell for the elastic constants, 2 runs (8 atoms, 100 k-points, 3 steps): 8 to 11 s each on 16 vCPUs (AMD EPYC).", "r²SCAN relaxation in a fixed cell for the elastic constants, 2 runs (8 atoms, 100 k-points): 18 s (4 steps) and 18 s (3 steps) on 4 vCPUs (AMD EPYC).", "Together these used 7.5 vCPU-minutes."]}}